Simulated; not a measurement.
{"material": "amorphous Si₇₉Y₁₁Sr₁₀ oxide", "family": "silicate, aluminate and oxynitride glasses", "design": {"Al": 0, "Mg": 0, "Sr": 10, "La": 0, "Y": 11, "Sc": 0, "Ta": 0, "Ti": 0, "nitrogen": 0}, "nominal_atomic_percent": {"Si": 27.77, "Y": 3.87, "Sr": 3.52, "O": 64.85}, "method": "A learned potential (a NEP fitted to r²SCAN) cooled 16 melts of about 400 atoms from 4012 K at 7 K/ps in LAMMPS. Anions were kept from pairing in the melts, and any percentage of N in the name is of the anions. The densities and neighbours are the potential's, at 300 K, over the 16 that stayed amorphous. The mean coordination counts the anions around a cation, which lie within 2.1 Å of Si, 3.3 Å of Sr and 3 Å of Y. The neighbours are counted in the same way. The rest are means over small cells, which the potential quenched faster. r²SCAN in the DFT code relaxed the atoms without spin, in a cell whose volume the potential had set, and HSE06 was run on the result. A gap lies between a cell's highest filled and lowest empty levels at Γ, so tail and defect states count. The formation energy is from the elements' crystals and O₂ and N₂ molecules, with no correction. The quench is many orders of magnitude faster than any real melt's, and the glass has no hydrogen or pores, so a deposited film may be denser or lighter. This composition may crystallise or unmix when it is really melted.", "check_against_measurements": {"summary": "This method's density was compared with 56 measurements on bulk silicate, aluminate and oxynitride glasses, of which 23 were new after the potential's last refit. It was 4% low on average and 11% low at worst, in the only glass with Ta, and a change between two glasses was off by 3.7% (root mean square). Only one glass had Ti, and every one with nitrogen also had Mg, Sr, Sc, Y or La. The number density is the same quantity over the known mean mass, so it has the same errors. No deposited film was compared, and nor was any gap, formation energy or coordination number.", "properties": {"density": {"bar": "met", "least_change_taken_as_resolved": "8%"}, "number density": {"bar": "met", "least_change_taken_as_resolved": "8%"}}}, "density_g_per_cm3": {"mean": 2.729, "standard_error": 0.016}, "atoms_per_nm3": {"mean": 66.566, "standard_error": 0.391}, "mean_coordination": {"mean": 4.495, "standard_error": 0.01}, "formation_energy_ev_per_atom": {"mean": -3.055, "standard_error": 0.011}, "r2scan_gap_ev": {"mean": 4.79, "standard_error": 0.114}, "hse06_gap_ev": {"mean": 5.848, "standard_error": 0.121}, "each_glass_density_g_per_cm3": [2.723, 2.716, 2.759, 2.689, 2.775, 2.882, 2.721, 2.667, 2.63, 2.807, 2.678, 2.713, 2.676, 2.771, 2.801, 2.662], "neighbours": {"Si": {"O": {"number": 4.004, "distance_angstrom": 1.629}}, "Sr": {"O": {"number": 6.778, "distance_angstrom": 2.706}}, "Y": {"O": {"number": 5.944, "distance_angstrom": 2.331}}}, "small_cells": {"asked": 6, "relaxed": 6, "with_hse06": 6, "whose_relaxation_ended_early": 0, "with_crystalline_order": 0}, "run_times": ["a learned potential's quench at 7 K/ps in LAMMPS, 4 melts to a run, 4 runs (399 to 401 atoms): 3,654 to 3,725 s each on 4 vCPUs (AMD EPYC).", "a learned potential's quench of 6 small cells in LAMMPS (82 atoms): 203 s on 4 vCPUs (AMD EPYC).", "r²SCAN relaxation, 6 runs (80 to 82 atoms): 26 to 73 s each on 16 vCPUs (AMD EPYC).", "r²SCAN single point, 6 runs (80 to 82 atoms): 9 to 19 s each on 16 vCPUs (AMD EPYC, Intel Xeon).", "HSE06 single point, 6 runs (80 to 82 atoms): 19 to 25 s each on 16 vCPUs (AMD EPYC)."]}